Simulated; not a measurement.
{"formula": "Sr2GaAl3", "space_group": "Pmm2", "property": "orbital make-up of the electronic states", "method": {"name": "r²SCAN, with Löwdin's projections of the states", "program": "our DFT code", "known_error": "In our tests on 61 crystals, our DFT code and VASP agreed within 0.05 eV on a centre and 1 point on a share nine times in ten, but another choice of orbitals often changes a share by 10 to 60% of itself, and typically moves a centre by 0.1 eV, or by 0.3 for an early metal's d and 0.7 for a metal's p."}, "notes": ["Our DFT code projects the states on free atoms' orbitals, made orthogonal by Löwdin's method, and our own script averages over energy, so counts and shares are approximate.", "A shell's centre is the mean energy of the middle 80% of its filled states, over all its element's atoms, and its marks are the means around their 10% and 90% points. Its count includes its share of the bonds, so a formally empty shell has one too.", "Energies are from the Fermi level, and states are counted down to −17 eV. A shell may have gaps between its marks, so its centre is a mean and needn't be a level. Weight in a distant band can pull a mark far out, and the centre too.", "Densities of states are of both spins, and are converged to about 5%, except beside narrow peaks and in dips. Those at the Fermi level are averaged over about 0.1 eV, so beside a steep edge they take in its tail.", "The rest of the states lies in shells that aren't named, such as most elements' outer s, or in no orbital, as between the atoms. Most metals' empty p shells aren't projected on, so their neighbours' counts and shares take in part of that weight.", "The empty d shell of Sr is projected on for the shares, and not for the counts.", "The d shell of Sr is wide enough to take in part of the neighbours' states, so its weight at the Fermi level can be too high."], "values": {"filled_shells": {"Ga 4s": {"electrons_per_atom": 1.2, "centre_eV": -6.44, "lower_mark_eV": -7.8, "upper_mark_eV": -3.0}, "Ga 4p": {"electrons_per_atom": 2.7, "centre_eV": -1.85, "lower_mark_eV": -5.1, "upper_mark_eV": -0.4}, "Al 3p": {"electrons_per_atom": 2.6, "centre_eV": -1.84, "lower_mark_eV": -5.5, "upper_mark_eV": -0.3}}, "states_at_the_fermi_level_per_eV_per_atom": 0.45, "mean_states_per_eV_per_atom_in_ranges_from_the_fermi_level": {"−1.5 to 0 eV": 0.67, "−0.3 to 0 eV": 0.59, "0 to 0.3 eV": 0.39, "0 to 1.5 eV": 0.36}, "shares_at_the_fermi_level_percent": {"Al 3p": 49, "Sr 4d": 32, "Ga 4p": 15, "the rest": 3}, "states_at_the_fermi_level_per_eV_per_atom_of_its_element": {"Sr 4d": 0.43, "Ga 4s": 0.005, "Ga 4p": 0.42, "Al 3p": 0.45}}, "structure": {"cell": {"a": 4.439, "b": 4.842, "c": 7.69}, "sites": [["Sr", "1a", 0, 0, 0], ["Sr", "1c", 0.5, 0, 0.4944], ["Ga", "1b", 0, 0.5, 0.3297], ["Al", "1b", 0, 0.5, 0.6588], ["Al", "1d", 0.5, 0.5, 0.168], ["Al", "1d", 0.5, 0.5, 0.8305]], "relaxed_in": "r²SCAN", "starting_structure": "a calculated one from the Alexandria database"}, "ground_state": {"method": "r²SCAN", "program": "our DFT code", "energy_above_hull_meV_per_atom": 18, "magnetic_order": "none"}, "notes_on_the_results": {"notes": ["Within 1.5 eV of the Fermi level the density of states, per eV and atom and averaged over about 0.1 eV, is highest (0.81) at −0.80 eV. It stays above half of that from −2.12 to +0.13 eV, which reaches beyond those 1.5 eV. Within 1.5 eV of the Fermi level it is lowest (0.30) at +0.35 eV."]}, "run_times": {"this_property": ["Our DFT code, r²SCAN single point with density of states, 2 runs (6 atoms, 320 k-points, 1,890-point k-mesh for the density of states): 18 to 21 s each on 16 vCPUs (AMD EPYC).", "Of these, the runs added for the analysis of the shells (methods run: r²SCAN) used 4.8 vCPU-minutes.", "Of these, the runs added for the analysis of the Fermi level (methods run: r²SCAN) used 5.6 vCPU-minutes.", "A calculation may also rest on runs that weren't added for it."]}}